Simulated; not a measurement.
{"formula": "La2O2(O2)", "space_group": "Amm2", "property": "band gap", "method": {"name": "HSE06, without phonons or spin–orbit coupling, but for the values that name the coupling", "program": "dft", "known_error": "In our tests on crystals other than halides to which it gave 4 to 6 eV, HSE06 missed 14 measured band gaps by 0.4 eV on average, nearly always too narrow, and 28 edges of absorption by as much, either way."}, "notes": ["Coordinates of k are in the reciprocal axes of the conventional cell."], "structure": {"cell": {"a": 4.305, "b": 3.748, "c": 11.523}, "sites": [["La", "2a", 0, 0, 0], ["La", "2b", 0.5, 0, 0.2851], ["O", "2a", 0, 0, 0.3729], ["O", "2b", 0.5, 0, 0.9111], ["O", "4c", 0.1735, 0, 0.6491]], "relaxed_in": "r²SCAN", "starting_structure": "a calculated one from the Alexandria database"}, "values": {"band_gap_eV": 4.15, "gap_type": "indirect", "valence_top_at": "Γ", "conduction_bottom_at": "zone-boundary point k = (0.5, 0, 0)", "least_direct_gap_eV": 4.77, "least_direct_gap_at": "zone-boundary point k = (0, 0, 1)", "band_gap_with_spin_orbit_eV": 4.14}, "ground_state": {"method": "r²SCAN", "program": "dft", "energy_above_hull_meV_per_atom": 69, "band_gap_eV": 2.84, "magnetic_order": "none"}, "notes_on_the_results": {"notes": ["The gap with spin–orbit coupling is HSE06's, less the 0.01 eV that the coupling takes from the gap in r²SCAN on this structure.", "The remaining notes are on the crystal's structure and ground state.", "The crystal lies 69 meV per atom above another structure of this formula, one built by analogy with a form of NdO₂, in space group C2/m."]}, "run_times": {"this_property": ["HSE06 single point with band energies (6 atoms, 100 k-points, bands at 4 k-points): 10 s on 16 vCPUs (AMD EPYC).", "r²SCAN+SOC single point with band energies (6 atoms, 120 k-points, with a search for the band edges over many further k-points): 15 s on 16 vCPUs (AMD EPYC).", "Together these used 6.7 vCPU-minutes.", "Of these, the runs added for a study of the band edges with spin–orbit coupling (methods run: r²SCAN+SOC) used 4.0 vCPU-minutes.", "A calculation may also rest on runs that weren't added for it."]}}